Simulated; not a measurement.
{"formula": "CaSnSeS", "space_group": "Pmm2", "property": "Bader charges", "method": {"name": "r²SCAN+rVV10, with Bader's analysis of the density", "program": "our DFT code", "known_error": "In our tests on over 100 crystals, our DFT code's and VASP's mean charges of an element differed by 0.01 e in the median, and by about 0.3 e at most, in perchlorates, where our DFT code's match a calculation with all the electrons."}, "notes": ["A Bader charge is not an oxidation state: in a salt it's usually smaller, and in an alloy it also counts how the atoms share the space.", "Our own script averages the atoms' charges, and gives any maximum of the density on a bond between two like atoms of a non-metal or metalloid to those atoms.", "The values leave out spin–orbit coupling.", "The remaining notes are on the crystal's structure and ground state.", "With spin–orbit coupling a gap in r²SCAN+rVV10 is usually too narrow, so it needn't be nearer the real one than the gap without."], "caution": "The crystal's structure or ground state is in some doubt; see the notes after the results.", "structure": {"cell": {"a": 4.124, "b": 5.866, "c": 4.182}, "sites": [["Ca", "1a", 0, 0, 0], ["Sn", "1d", 0.5, 0.5, 0.4677], ["Se", "1c", 0.5, 0, 0.497], ["S", "1b", 0, 0.5, 0.033]], "relaxed_in": "r²SCAN+rVV10", "starting_structure": "a calculated one from the Alexandria database"}, "values": {"mean_charges_e": {"Ca": 1.51, "Sn": 0.98, "Se": -1.3, "S": -1.19}, "mean_basin_volumes_Å3": {"Ca": 13.9, "Sn": 22.9, "Se": 34.7, "S": 29.7}}, "ground_state": {"method": "r²SCAN+rVV10", "program": "our DFT code", "energy_above_hull_meV_per_atom": 82, "magnetic_order": "none"}, "notes_on_the_results": {"notes": ["The remaining notes are on the crystal's structure and ground state.", "In r²SCAN+rVV10, a gap as narrow as this crystal's is often half the real one, or less."]}, "run_times": {"this_property": ["Our DFT code, r²SCAN+rVV10 single point with Bader charges (4 atoms, 392 k-points): 14 s on 4 vCPUs (AMD EPYC)."]}}